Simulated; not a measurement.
{"formula": "BaCoRuO6", "space_group": "P312", "property": "orbital make-up of the electronic states", "method": {"name": "r²SCAN+U (U = 2.3 eV on Co), with Löwdin's projections of the states", "program": "our DFT code", "known_error": "In our tests on eleven compounds of Cr to Ni, VASP's U, which acts on other orbitals than our DFT code's, gave the d states 1 to 9 points more of the valence edge, in one made the lowest empty state another band's, and moved the d states' centre up by up to 0.4 eV and the anion's p down by up to 0.6 in the five where those were compared, while another choice of orbitals often changes a share by 10 to 60% of itself."}, "notes": ["Our DFT code projects the states on free atoms' orbitals, made orthogonal by Löwdin's method, and our own script averages over energy, so counts and shares are approximate.", "A shell's centre is the mean energy of the middle 80% of its filled states, over all its element's atoms, and its marks are the means around their 10% and 90% points. Its count includes its share of the bonds, so a formally empty shell has one too.", "What a shell has below the lowest energy that is counted, as in the 2s bands of N, O and F, is left out, so its count can be short.", "Energies are from the valence-band top, and states are counted down to −12 eV, or −17 for Ba 5p. A shell may have gaps between its marks, so its centre is a mean and needn't be a level. Weight in a distant band can pull a mark far out, and the centre too.", "The U lowers the filled states of the shell that it acts on and raises the empty ones, so these figures depend on its size.", "The shares of the highest filled and the lowest empty state are means over any states that are degenerate with them. Those within 0.3 eV can differ, since a flatter band nearby can outweigh that state.", "The rest of the states lies in shells that aren't named, such as most elements' outer s, or in no orbital, as between the atoms. Most metals' empty p shells aren't projected on, so their neighbours' counts and shares take in part of that weight.", "The empty d shell of Ba is projected on for the shares, and not for the counts.", "The d shell of Ba is wide enough to take in part of the neighbours' states, so its weight in the filled states can be too high.", "These states are calculated without spin–orbit coupling, which would split Ba 5p.", "The remaining notes are on the crystal's structure and ground state.", "r²SCAN+U can choose the wrong magnetic order, or give one to a crystal that really has none."], "caution": "The crystal's structure or ground state is in some doubt; see the notes after the results.", "values": {"filled_shells": {"Ba 5p": {"electrons_per_atom": 5.9, "centre_eV": -10.96, "lower_mark_eV": -11.0, "upper_mark_eV": -9.8}, "Co 3d": {"electrons_per_atom": 7.1, "centre_eV": -2.59, "lower_mark_eV": -5.4, "upper_mark_eV": -0.6}, "Ru 4d": {"electrons_per_atom": 5.3, "centre_eV": -5.16, "lower_mark_eV": -6.5, "upper_mark_eV": -1.2}, "O 2p": {"electrons_per_atom": 4.8, "centre_eV": -3.22, "lower_mark_eV": -6.2, "upper_mark_eV": -1.0}}, "shares_within_0.3_eV_of_the_valence_band_top_percent": {"O 2p": 55, "Ru 4d": 26, "Co 3d": 15, "Ba 5d": 2, "the rest": 3}, "shares_within_0.3_eV_of_the_conduction_band_bottom_percent": {"O 2p": 50, "Ru 4d": 36, "Co 3d": 7, "Ba 5d": 2, "the rest": 4}, "shares_of_the_highest_filled_state_percent": {"O 2p": 56, "Co 3d": 29, "Ru 4d": 12, "Ba 5d": 1, "the rest": 2}, "shares_of_the_lowest_empty_state_percent": {"O 2p": 50, "Ru 4d": 43, "Ba 5d": 4, "Co 3d": 1, "the rest": 2}}, "structure": {"cell": {"a": 5.057, "c": 5.642}, "sites": [["Ba", "1a", 0, 0, 0], ["Co", "1d", "1/3", "2/3", 0.5], ["Ru", "1f", "2/3", "1/3", 0.5], ["O", "6l", 0.0024, 0.3978, 0.6873]], "relaxed_in": "r²SCAN+U (U = 2.3 eV on Co)", "starting_structure": "a calculated one from the Alexandria database"}, "ground_state": {"method": "r²SCAN+U", "program": "our DFT code", "energy_above_hull_meV_per_atom": 45, "magnetic_order": "antiferromagnetic"}, "notes_on_the_results": {"notes": ["The highest energy at which Ba 5p holds most of the states is −10.76 eV, and the next band begins 4.05 eV above that.", "The remaining notes are on the crystal's structure and ground state.", "The crystal has moments on Ru, which has no U, and in our tests on such compounds the gap in r²SCAN+U was typically a third of HSE06's.", "The ground state leaves out spin–orbit coupling, which is strong on Ru, and can change or remove the moments, and with them the order and any gap."]}, "run_times": {"this_property": ["Our DFT code, r²SCAN+U single point with density of states, 2 runs (18 atoms, 147 k-points, 845-point k-mesh for the density of states, spin-polarised): 37 to 50 s each on 16 vCPUs (AMD EPYC).", "Of these, the runs added for the analysis of the shells (methods run: r²SCAN+U) used 13 vCPU-minutes.", "Of these, the runs added for the analysis of the band edges (methods run: r²SCAN+U) used 9.9 vCPU-minutes.", "A calculation may also rest on runs that weren't added for it."]}}